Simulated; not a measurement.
{"material": "amorphous Si₇₅Ba₁₅Al₁₀ oxynitride with 16% N", "nominal_atomic_percent": {"Al": 3.75, "Ba": 5.62, "N": 10.0, "O": 52.5, "Si": 28.12}, "how_its_cells_were_made": "The learned potential PET-MAD-S 1.6 cooled 6 melts of about 99 atoms (starting temperature 3800 to 4300 K) at 83 to 96 K/ps, with its pressure corrected to DFT's, to 45% of their starting temperature, and then to 300 K in a few ps. VASP, in r²SCAN+rVV10 without spin, then relaxed each glass's atoms and volume at 0 K. Springs kept the hot anions from pairing. So fast a quench leaves more disorder than a real glass has, and the composition may really crystallise or unmix.", "cell": "Number 3 of 6. One cell's values scatter about the glass's.", "atoms_in_the_cell": {"Al": 4, "Ba": 6, "N": 10, "O": 53, "Si": 28}, "structure": {"method": "A learned potential's quench, last relaxed in r²SCAN+rVV10 by our DFT code.", "cubic_cell_side_angstrom": 11.552, "positions_angstrom": {"Al": [[4.46, 9.14, 5.24], [8.52, 2.68, 0.65], [4.47, 4.22, 8.13], [2.33, 2.5, 8.09]], "Ba": [[2.1, 8.77, 2.73], [0.79, 1.84, 3.86], [7.85, 8.29, 5.55], [7.87, 6.76, 0.45], [6.09, 0.73, 8.87], [10.75, 9.55, 9.43]], "N": [[6.96, 6.57, 2.95], [1.54, 6.72, 9.51], [9.92, 9.96, 6.51], [4.49, 7.74, 4.01], [4.71, 7.86, 6.57], [5.33, 0.93, 6.15], [11.03, 8.8, 4.14], [8.35, 4.57, 4.5], [11.22, 6.54, 2.53], [7.38, 0.57, 4.11]], "O": [[5.6, 1.65, 2.36], [1.84, 4.89, 3.2], [5.12, 3.28, 9.54], [9.56, 2.19, 3.79], [1.33, 4.04, 5.5], [5.64, 4.92, 0.06], [2.94, 9.93, 5.26], [3.03, 5.53, 11.5], [6.52, 10.84, 1.81], [5.2, 10.1, 11.25], [6.14, 4.25, 7.38], [10.06, 6.43, 5.24], [10.37, 3.83, 6.09], [7.34, 10.83, 6.61], [1.16, 7.33, 0.57], [10.12, 8.23, 0.39], [2.6, 4.14, 8.72], [10.88, 4.11, 3.41], [4.4, 6.23, 1.96], [5.73, 8.43, 1.55], [8.17, 1.26, 1.58], [3.91, 2.55, 4.22], [3.44, 5.56, 5.36], [1.14, 10.8, 10.11], [5.97, 4.0, 3.44], [0.64, 11.05, 5.18], [4.46, 5.95, 8.49], [0.55, 4.12, 1.14], [10.49, 5.73, 0.04], [4.0, 3.64, 1.72], [5.82, 10.07, 4.78], [7.2, 2.8, 11.07], [8.61, 5.37, 7.18], [3.85, 10.3, 2.04], [0.73, 2.46, 7.4], [3.32, 8.2, 11.09], [5.3, 8.35, 9.31], [0.45, 4.17, 10.05], [7.3, 4.99, 9.6], [1.07, 6.68, 4.85], [8.6, 3.95, 1.9], [6.06, 5.85, 5.3], [6.82, 6.91, 7.89], [3.63, 10.27, 9.24], [1.73, 10.73, 7.55], [10.02, 11.29, 4.07], [8.81, 11.36, 8.67], [2.6, 0.98, 5.73], [9.13, 1.03, 6.17], [0.41, 5.16, 7.68], [10.03, 3.03, 11.39], [3.73, 2.91, 6.96], [2.82, 1.12, 8.97]], "Si": [[6.94, 0.71, 2.44], [0.36, 4.97, 2.49], [6.28, 3.95, 10.43], [5.23, 9.99, 1.35], [6.85, 5.24, 3.97], [2.29, 6.92, 10.95], [4.04, 1.84, 5.73], [2.25, 11.15, 9.07], [4.64, 6.67, 5.33], [9.27, 3.72, 3.34], [11.1, 7.08, 0.85], [1.32, 5.17, 9.06], [4.23, 5.04, 0.9], [7.18, 5.3, 7.97], [0.28, 3.85, 6.76], [11.11, 4.2, 11.37], [8.98, 0.88, 4.56], [5.44, 7.27, 2.67], [2.03, 11.0, 6.0], [6.39, 11.47, 5.38], [5.21, 7.29, 8.08], [9.35, 5.05, 5.79], [4.29, 9.2, 10.25], [4.87, 2.96, 2.94], [8.92, 11.2, 7.1], [10.76, 10.15, 5.06], [11.15, 7.18, 4.2], [1.96, 5.34, 4.77]]}}, "density": {"method": "The volume that VASP's r²SCAN+rVV10 gave after the learned potential's quench.", "known_error": "It was 4% from the measured density (root mean square) in 45 oxide glasses and dense films.", "g_per_cm3": 2.91}, "thermal_conductivity": {"method": "Calculated by the harmonic theory of Allen and Feldman, in r²SCAN+rVV10 without spin, by our plane-wave PAW DFT code. That relaxed the cell's atoms again at its volume, to 0.003 eV/Å, and found its force constants by perturbation theory, at 500 eV and Γ. They were interpolated to 4×4×4 wavevectors, with the long-ranged forces of the Born charges. A mode's diffusivity sums its couplings to the others by the heat flux, and we gave that sum's delta function a Gaussian's standard deviation of 1.4 meV, which is four spacings of the lower half of the modes. The modes have Bose–Einstein statistics, and the structure is frozen at every temperature. Anharmonicity, the long free paths of sound waves, any electrons' heat and a film's interfaces are left out.", "known_error": "It usually reads low, and it failed its check on films. For about 55 bulk oxide glasses at room temperature, it gave a median 0.8 of the measured value, and 0.65 to 1.1 for eight in ten. About a quarter of those were measured as diffusivities, which we multiplied by our own heat capacities. For 19 oxide and nitride films the median was 0.8 too, but that range was 0.5 to 1.6, and it predicted the changes between one laboratory's films no better than assuming none. In–Zn and In–Ga–Zn oxides read 0.45 to 0.75, and no oxide of Hf or Zr could be checked. Other temperatures are nearly unchecked, and the cold values can be much lower still, as Si₃N₄'s was at 100 K.", "at_300_k_w_per_m_k": 0.765, "along_x_y_and_z_at_300_k_w_per_m_k": [0.788, 0.768, 0.738], "by_temperature_w_per_m_k": {"100 K": 0.355, "150 K": 0.511, "200 K": 0.623, "250 K": 0.704, "300 K": 0.765, "400 K": 0.847, "500 K": 0.897, "600 K": 0.93}}, "dielectric_response": {"method": "Perturbation theory in r²SCAN+rVV10 by our DFT code, on a shifted 2×2×2 mesh, with the ions' part from the harmonic modes at Γ. One soft mode can dominate that part in a cell.", "known_error": "These weren't themselves checked against measurements. In 356 oxide cells both constants were a median 2% above those of a method in VASP, whose static constant erred by about 25% against measured oxides. That one was 1.6 to 1.8 times too high for five of nine films with much La or Zr, and only 0.4 to 0.6 of the four highest measured constants, those of Nb₂O₅, SrTa₂O₆, LaLuO₃ and a bismuth borate.", "electronic_dielectric_constant": 2.52, "static_dielectric_constant": 6.96, "mean_born_charges_e": {"Al": 2.67, "Ba": 2.57, "N": -2.03, "O": -1.74, "Si": 3.08}}, "run_times": ["r²SCAN+rVV10 relaxation, perturbation theory with a field and Allen–Feldman sums in our DFT code (101 atoms): 543 s on 16 vCPUs (AMD EPYC)."]}